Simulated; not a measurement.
{"formula": "Zr2InS", "space_group": "R3m", "property": "relaxed structure and formation energy", "method": {"name": "r²SCAN", "program": "dft", "known_error": "On compounds other than oxides and halides in our tests, it missed measured formation enthalpies by 0.06 eV per atom and volumes by 1.6% on average. Its competing phases and elements may have used any of our builds. Put on one zero, their energies agreed within 0.13 meV per atom in nine of ten, but about one magnetic run in fifty ended in another state."}, "notes": ["The hull is built from a list of measured and predicted phases of these elements, in the same method. Most of those were relaxed by a learned potential and then loosely by DFT, which in a few left the potential's cell as it was.", "In our tests the cohesive energies of 22 transition metals missed by 0.4 eV per atom on average, and a compound carries its elements' errors in proportion.", "The states at the Fermi level are averaged over about 0.1 eV.", "A label such as Zr1 counts that element's sites, in the structure's order.", "Our list of phases has no other structure of this formula, so none was compared."], "values": {"formation_energy_eV_per_atom": -1.036, "energy_above_hull_meV_per_atom": 114, "cohesive_energy_eV_per_atom": 5.22, "band_gap_eV": 0.0, "states_at_fermi_level_per_eV_per_atom": 0.55, "unenhanced_sommerfeld_coefficient_mJ_per_K2_per_mol_of_atoms": 1.3, "density_g_per_cm3": 6.57, "volume_Å3_per_atom": 20.82, "magnetic_order": "none", "dimensions_of_bonding": 3, "is_polar": true, "nearest_neighbours_Å": {"Zr–S": 2.52, "Zr–In": 3.1}, "neighbours": {"Zr1": "3 S at 2.53 Å, 3 In at 3.10 Å and 9 Zr (6 at 3.54 and 3 at 3.60 Å)", "Zr2": "3 S at 2.52 Å, 3 In at 3.13 Å and 9 Zr (6 at 3.54 and 3 at 3.60 Å)", "In": "6 Zr (3 at 3.10 and 3 at 3.13 Å) and 6 In at 3.54 Å", "S": "6 Zr (3 at 2.52 and 3 at 2.53 Å) [SZr₆ octahedron]"}, "lowest_mixture_of_other_formulas": [{"formula": "ZrS", "space_group": "P-6m2", "share_of_atoms": 0.417, "formation_energy_eV_per_atom": -1.859, "structure_is_by_analogy": true}, {"formula": "Zr5In3S", "space_group": "P6_3/mcm", "share_of_atoms": 0.375, "formation_energy_eV_per_atom": -0.768, "structure_is_by_analogy": true}, {"formula": "Zr2In3", "space_group": "P4/m", "share_of_atoms": 0.208, "formation_energy_eV_per_atom": -0.42, "structure_is_from": "Alexandria"}], "energy_above_that_mixture_meV_per_atom": 114}, "structure": {"cell": {"a": 3.545, "c": 22.965}, "sites": [["Zr", "3a", 0, 0, 0], ["Zr", "3a", 0, 0, 0.2045], ["In", "3a", 0, 0, 0.4346], ["S", "3a", 0, 0, 0.6022]], "relaxed_in": "r²SCAN", "before_relaxation": {"source": "a calculated one from the Alexandria database", "space_group": "R3m", "cell": {"a": 3.578, "c": 22.862}, "sites": [["Zr", "3a", 0, 0, 0], ["Zr", "3a", 0, 0, 0.2064], ["In", "3a", 0, 0, 0.4356], ["S", "3a", 0, 0, 0.6032]]}}, "notes_on_the_results": {"notes": ["DFT reaches this structure both by itself and after a learned potential has taken the relaxation's first steps. No distortion of lower symmetry was looked for, except any that an order of spins or orbitals brings, so the crystal may be unstable against one.", "Through its 3 S, each Zr shares edges with 3 Zr, and corners with 9 Zr (Zr–S–Zr 89 to 180°). That count leaves out In.", "The formation energy is relative to ω-Zr (lower in r²SCAN than its usual form), tetragonal In and orthorhombic S₈.", "No lower state came from starting with parallel or opposed spins. The first, coarse run had moments, which died in the relaxation."]}, "run_times": {"relaxation_and_ground_state": ["The learned potential PET-MAD, first guess at the structure, which DFT may not use (4 atoms): 18 s on 4 vCPUs (AMD EPYC).", "r²SCAN single point, 11 runs: from 10 s (4 atoms, 121 k-points, spin-polarised) to 34 s (8 atoms, 200 k-points, spin-polarised, light settings) on 4 vCPUs (Intel Xeon), summing to 3.6 min.", "r²SCAN relaxation, 3 runs (4 atoms): from 11 s (578 k-points, spin-polarised, 6 steps) to 19 s (2,700 k-points, 4 steps) on 16 vCPUs, summing to 44 s.", "r²SCAN relaxation (4 atoms, 242 k-points, 4 steps): 14 s on 4 vCPUs (Intel Xeon).", "r²SCAN single point with band energies (4 atoms, 578 k-points, bands at 267 k-points): 31 s on 4 vCPUs (Intel Xeon).", "Together these used 30 vCPU-minutes."]}}